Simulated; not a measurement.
{"formula": "Ti5Ru4Rh", "space_group": "P4/mmm", "property": "plasma frequency and Fermi velocity", "method": {"name": "r²SCAN", "program": "The DFT code and BoltzTraP2 26.3.1", "known_error": "In our tests on 28 metals, its plasma frequencies missed the measured ones by 13% in the median and were mostly too high, most of all in the magnets Fe and FeSn, at 1.7 and 2.6 times the measured."}, "notes": ["BoltzTraP2 interpolated the bands from 6045 irreducible k-points. The sums over the Fermi surface are at 300 K, without spin–orbit coupling. The plasma frequency is Drude's, unscreened. All electrons are taken to have one mean free path λ, which isn't calculated. Correlations that make electrons heavier are left out."], "values": {"plasma_frequency_eV": 3.81, "rms_fermi_velocity_1e5_m_per_s": 4.5, "resistivity_times_mean_free_path_1e-16_ohm_m2": 16.2, "lowest_plasma_frequency_eV": 3.17, "highest_plasma_frequency_eV": 4.09, "resistivity_times_mean_free_path_along_best_axis_1e-16_ohm_m2": 13.8, "resistivity_times_mean_free_path_along_worst_axis_1e-16_ohm_m2": 24.6}, "structure": {"cell": {"a": 3.075, "c": 15.295}, "sites": [["Ti", "1a", 0, 0, 0], ["Ti", "2g", 0, 0, 0.1992], ["Ti", "2g", 0, 0, 0.3979], ["Ru", "2h", 0.5, 0.5, 0.1001], ["Ru", "2h", 0.5, 0.5, 0.3009], ["Rh", "1d", 0.5, 0.5, 0.5]], "relaxed_in": "r²SCAN", "starting_structure": "a calculated one from the Alexandria database"}, "ground_state": {"method": "r²SCAN", "program": "dft", "energy_above_hull_meV_per_atom": 3, "magnetic_order": "none"}, "notes_on_the_results": {"notes": ["The plasma frequency is 4.09 eV in the ab plane and 3.17 along c, with a root mean square of 3.81. On their own k-mesh, these sums have 0.40 states per eV and atom at the Fermi level.", "The resistivity times λ is 13.8 × 10⁻¹⁶ Ω m² in the ab plane and 24.6 along c, with a harmonic mean of 16.2."]}, "run_times": {"this_property": ["r²SCAN single point with band energies (10 atoms, 324 k-points, bands at 63 k-points): 16 s on 4 vCPUs (AMD EPYC).", "r²SCAN single point with band energies, 17 runs (10 atoms, 324 k-points): from 9 s (bands at 144 k-points) to 25 s (bands at 1,008 k-points) on 16 vCPUs, summing to 4.7 min.", "BoltzTraP2, band interpolation and Boltzmann transport, 5 runs (10 atoms): from 4 s (8 bands, 63 irreducible k-points) to 34 s (11 bands, 2,277 irreducible k-points) on 4 vCPUs (Intel Xeon), summing to 61 s.", "BoltzTraP2, band interpolation and Boltzmann transport (10 atoms, 11 bands, 6,045 irreducible k-points): 3.0 min on 32 vCPUs (AMD EPYC).", "Together these used 2.9 vCPU-hours."]}}